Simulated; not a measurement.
{"material": "amorphous SiO₂/largely crystalline HfO₂ with an oxide layer of 75% Al and 25% Sr", "family": "dipole layers between amorphous silica and largely crystalline hafnia", "design": {"dopant": "Al", "codopant": "Sr", "share": 25}, "added_cations_1e14_per_cm2": {"Al": 5.44, "Sr": 1.81}, "method": "Learned potentials made this structure. NEP89 quenched the two films, and PET-MAD relaxed them, and then, with every mass set to 25 u, melted the middle of the stack at 5000 K, held it at 3200 K for 4.5 ps, cooled it to 1400 K in 9 ps and then to 100 K, and relaxed it. r²SCAN at 500 eV (PAW, Γ point, dipole correction) then relaxed it for up to 12 steps, towards 0.12 eV/Å. Atoms tagged 0 stayed where the potentials put them, and those tagged 2 moved as one body. The undoped stacks' and crystalline oxides' values were calculated beforehand in the DFT code, with the same PAW files. A threshold shift is the vacuum step of a blank, which is the same stack with a layer of HfO₂, less this stack's.", "check_against_measurements": "This method missed its check: for six elements, differences between mean shifts were 0.32 V off, where 0.25 was allowed and predicting no change gives 0.44. That supports a large change's direction, and not its size. The other quantities are unchecked. Measured with Al alone, in other stacks: +40 mV for each 10¹⁴/cm² (Suarez-Segovia et al., IEEE Electron Device Letters), and +0.12 V for 0.56 nm of its oxide (Zheng et al., IEEE Transactions on Electron Devices, 2022). Measured with Sr alone, in other stacks: the most negative of five caps of unknown dose (Kirsch et al., Applied Physics Letters, 2008), whose shifts were 0.25 to 0.6 V in size (Sivasubramani et al., VLSI Symposium 2007).", "limits": "There is no silicon channel, gate metal or fixed charge, and the layer was put at the interface by hand. The potentials have no explicit long-range electrostatics. PET-MAD's energies favour large dipoles more than r²SCAN's do, so it probably exaggerates differences between layers. The slab's free faces can set its gap. The melt's height is fixed by an assumed volume for each oxide, which the added thickness mostly repeats.", "note": "This is one small glass. Its step scatters from glass to glass by 0.6 to 1.2 V, depending on the layer, so only the mean of many is a prediction. A state's shares are as the DFT code divides it among the atoms, and another division would give other shares.", "zero_of_the_shifts": "The blank only adds HfO₂ to HfO₂, which should shift nothing, yet its vacuum step lies 0.26 ± 0.05 V from that of the stack with no layer, for an unknown cause. So the zero of these shifts is unsure by about that much, and those from the blank were mostly more negative than the measured ones. This layer's mean shift is negative from the blank and positive from the stack with no layer, so the calculation doesn't show which way it moves a threshold.", "threshold_shift_of_all_cells_V": {"mean": -0.218, "standard_error": 0.081, "cells": 128, "mean_from_the_stack_with_no_layer": 0.046}, "r2SCAN": {"vacuum_step_hafnia_less_silica_eV": -1.224, "slab_gap_eV": 2.523, "highest_filled_state_shares": {"Si": 0.08, "O": 0.92, "Hf": 0.0, "Al": 0.0, "Sr": 0.0}, "lowest_empty_state_shares": {"Si": 0.0, "O": 0.4, "Hf": 0.6, "Al": 0.0, "Sr": 0.0}, "threshold_shift_V": -0.181, "largest_force_left_eV_per_angstrom": 0.048, "dopants": {"Al": {"effective_coordination_number": 4.14, "oxygen_bond_angstrom": 1.796, "share_of_its_oxygens_on_Si": 0.16, "share_of_its_oxygens_on_Hf": 0.68}, "Sr": {"effective_coordination_number": 5.57, "oxygen_bond_angstrom": 2.536, "share_of_its_oxygens_on_Si": 0.91, "share_of_its_oxygens_on_Hf": 0.0}}, "Si_O_Si_bridges": 44, "oxygens_on_one_Si": 8, "O_O_bonds": 0}, "structure_from_the_learned_potentials": {"cell_angstrom": [10.5, 10.5, 28.0], "elements": "Si O Si O O Si Si O Si O O O O Si O Si O O O O Si O Si O O Si Si Si O O O O Si O O Si O O O Si O O O Si O Si O O O O O O O Si Si O O O O O O O Si Si Si O Si O O Si O O O Hf O O O Hf Hf O Hf O O O O O O O O O O Hf O O O Hf O O O Hf O O O O O Hf O O O Hf O Hf O Hf Hf O Hf O O O O O Hf Hf O Hf Hf O O O Hf O Hf Hf O O Hf O O O Hf O Hf Hf Al Sr Al O O O O O O O Sr Al O O Al Al O Al O", "tags": "0000110001101111111110100001111010101101010011010100110011100000000011001221112122121221222111111121221122212212212212111222111122122112212221111111111111111111111", "positions_angstrom": [[4.75, 7.036, 8.358], [2.42, 5.132, 5.612], [0.911, 1.338, 5.877], [9.968, 1.146, 5.108], [8.364, 9.676, 11.319], [7.137, 5.399, 9.052], [4.015, 5.354, 5.989], [6.361, 6.863, 8.568], [9.177, 10.267, 5.541], [9.997, 7.576, 9.197], [5.042, 1.678, 11.433], [8.077, 5.046, 7.71], [0.934, 3.404, 12.059], [3.912, 1.012, 10.434], [6.158, 4.362, 9.624], [0.741, 8.13, 12.13], [2.525, 4.362, 10.239], [0.421, 8.225, 13.691], [4.326, 1.032, 8.892], [1.934, 8.872, 9.294], [1.569, 4.84, 9.041], [4.184, 5.686, 7.598], [3.071, 8.548, 10.436], [8.884, 2.545, 7.822], [4.571, 6.675, 5.201], [6.017, 2.934, 5.964], [1.333, 4.062, 6.205], [5.046, 2.745, 12.712], [2.333, 7.903, 11.736], [8.187, 6.081, 10.162], [3.846, 9.921, 10.889], [9.097, 10.41, 7.181], [10.149, 2.78, 12.836], [2.568, 8.235, 5.22], [2.539, 1.784, 10.769], [8.727, 3.839, 6.849], [0.424, 9.576, 11.447], [6.847, 0.688, 9.497], [7.56, 3.459, 5.76], [9.766, 6.253, 10.213], [10.188, 4.301, 6.212], [6.28, 3.753, 12.761], [1.618, 2.688, 5.371], [0.97, 7.788, 8.573], [1.808, 6.4, 8.643], [9.671, 0.076, 11.141], [4.386, 8.223, 7.297], [9.741, 1.349, 12.134], [6.209, 0.022, 7.216], [9.788, 0.575, 9.56], [0.701, 8.116, 7.038], [10.209, 9.089, 5.02], [0.023, 4.938, 9.604], [2.399, 3.277, 11.444], [6.171, 10.5, 5.586], [0.667, 1.459, 7.476], [10.429, 6.821, 11.567], [7.504, 5.987, 13.394], [4.164, 7.528, 9.795], [5.818, 1.536, 5.125], [7.659, 10.104, 5.01], [1.819, 3.884, 7.727], [4.148, 8.184, 5.675], [5.887, 1.155, 8.326], [1.2, 8.951, 5.734], [4.926, 4.071, 5.572], [9.696, 1.158, 8.066], [5.078, 9.391, 5.085], [8.909, 3.808, 12.649], [7.618, 4.405, 13.451], [1.77, 10.483, 5.746], [5.759, 2.565, 7.535], [5.515, 7.135, 15.628], [4.33, 2.454, 22.565], [0.33, 9.458, 20.977], [3.74, 2.975, 18.08], [3.59, 3.471, 12.548], [5.811, 9.562, 18.77], [6.996, 7.704, 21.462], [7.509, 9.389, 17.629], [4.333, 5.953, 22.564], [3.187, 0.705, 22.987], [9.549, 7.619, 19.049], [5.629, 7.703, 22.935], [8.18, 7.952, 15.29], [0.332, 5.956, 20.977], [5.58, 9.457, 20.978], [5.734, 8.201, 13.372], [0.377, 4.204, 22.932], [8.106, 2.454, 21.174], [8.108, 5.955, 21.172], [9.819, 9.153, 15.056], [6.829, 7.73, 19.348], [5.869, 0.436, 16.649], [6.301, 4.243, 19.413], [5.67, 6.11, 18.861], [7.039, 5.863, 17.449], [1.388, 0.726, 19.394], [8.436, 4.204, 22.985], [0.1, 5.82, 18.769], [5.578, 2.456, 20.978], [3.188, 7.705, 22.986], [9.329, 2.443, 16.911], [1.595, 7.639, 19.215], [0.327, 2.453, 20.974], [9.582, 2.453, 22.561], [3.186, 4.205, 22.99], [4.038, 9.858, 14.526], [5.628, 4.203, 22.934], [9.584, 9.453, 22.565], [6.901, 0.836, 19.292], [9.581, 5.953, 22.562], [0.38, 0.705, 22.934], [8.247, 4.236, 16.905], [1.745, 4.205, 21.461], [2.858, 9.455, 21.175], [2.786, 1.092, 17.96], [5.58, 5.954, 20.977], [4.512, 8.086, 18.348], [9.406, 4.127, 18.877], [1.497, 4.107, 19.336], [8.438, 0.706, 22.989], [4.332, 9.455, 22.564], [6.995, 0.704, 21.464], [0.899, 0.038, 15.245], [0.305, 9.347, 18.755], [8.285, 7.538, 17.414], [10.17, 8.631, 16.905], [2.855, 2.455, 21.176], [2.859, 5.953, 21.175], [5.575, 2.419, 18.874], [5.628, 0.706, 22.936], [1.745, 0.704, 21.46], [2.814, 7.42, 17.534], [1.618, 5.683, 17.349], [8.107, 9.455, 21.181], [1.747, 7.704, 21.461], [4.395, 0.593, 19.012], [8.438, 7.702, 22.988], [0.379, 7.706, 22.933], [6.994, 4.204, 21.461], [9.536, 0.502, 18.522], [7.86, 0.873, 17.168], [10.438, 2.368, 18.806], [4.493, 8.159, 14.671], [7.774, 9.018, 9.003], [0.029, 1.6, 15.736], [3.236, 1.002, 16.052], [2.865, 8.03, 15.594], [1.19, 2.239, 17.217], [5.274, 1.759, 13.982], [3.906, 5.652, 18.112], [6.878, 2.73, 17.396], [9.502, 5.883, 17.023], [6.272, 10.192, 12.241], [4.801, 0.768, 15.304], [8.91, 0.43, 15.47], [2.123, 9.585, 17.499], [6.801, 7.196, 14.389], [2.675, 4.398, 18.049], [0.06, 2.602, 14.36], [2.495, 9.864, 15.589], [7.786, 4.022, 15.034]]}, "structure_after_r2SCAN": {"cell_angstrom": [10.5, 10.5, 28.0], "elements": "Si O Si O O Si Si O Si O O O O Si O Si O O O O Si O Si O O Si Si Si O O O O Si O O Si O O O Si O O O Si O Si O O O O O O O Si Si O O O O O O O Si Si Si O Si O O Si O O O Hf O O O Hf Hf O Hf O O O O O O O O O O Hf O O O Hf O O O Hf O O O O O Hf O O O Hf O Hf O Hf Hf O Hf O O O O O Hf Hf O Hf Hf O O O Hf O Hf Hf O O Hf O O O Hf O Hf Hf Al Sr Al O O O O O O O Sr Al O O Al Al O Al O", "tags": "0000110001101111111110100001111010101101010011010100110011100000000011001221112122121221222111111121221122212212212212111222111122122112212221111111111111111111111", "positions_angstrom": [[4.75, 7.036, 8.358], [2.42, 5.132, 5.612], [0.911, 1.338, 5.877], [9.968, 1.146, 5.108], [8.356, 9.522, 11.23], [7.116, 5.379, 9.051], [4.015, 5.354, 5.989], [6.361, 6.863, 8.568], [9.177, 10.267, 5.541], [9.979, 7.568, 9.154], [4.898, 1.713, 11.314], [8.077, 5.046, 7.71], [0.706, 3.273, 11.9], [3.808, 0.995, 10.327], [6.13, 4.36, 9.614], [0.713, 8.098, 12.102], [2.434, 4.339, 10.261], [0.281, 8.151, 13.637], [4.298, 0.994, 8.81], [1.914, 8.864, 9.314], [1.536, 4.836, 9.027], [4.184, 5.686, 7.598], [3.061, 8.534, 10.442], [8.884, 2.545, 7.822], [4.571, 6.675, 5.201], [6.017, 2.934, 5.964], [1.333, 4.062, 6.205], [4.823, 2.679, 12.651], [2.33, 7.916, 11.771], [8.168, 6.079, 10.148], [3.804, 9.927, 10.836], [9.097, 10.41, 7.181], [9.908, 2.728, 12.71], [2.568, 8.235, 5.22], [2.403, 1.731, 10.623], [8.727, 3.839, 6.849], [0.406, 9.564, 11.447], [6.812, 0.663, 9.521], [7.56, 3.459, 5.76], [9.741, 6.239, 10.154], [10.188, 4.301, 6.212], [6.021, 3.713, 12.688], [1.618, 2.688, 5.371], [0.97, 7.788, 8.573], [1.803, 6.398, 8.66], [9.615, -0.005, 11.097], [4.386, 8.223, 7.297], [9.497, 1.256, 12.1], [6.209, 0.022, 7.216], [9.772, 0.547, 9.548], [0.701, 8.116, 7.038], [10.209, 9.089, 5.02], [-0.029, 4.922, 9.522], [2.209, 3.179, 11.375], [6.171, 10.5, 5.586], [0.667, 1.459, 7.476], [10.47, 6.778, 11.488], [7.28, 5.963, 13.106], [4.141, 7.51, 9.793], [5.818, 1.536, 5.125], [7.659, 10.104, 5.01], [1.819, 3.884, 7.727], [4.148, 8.184, 5.675], [5.887, 1.155, 8.326], [1.2, 8.951, 5.734], [4.926, 4.071, 5.572], [9.696, 1.158, 8.066], [5.078, 9.391, 5.085], [8.671, 3.741, 12.462], [7.395, 4.388, 13.252], [1.77, 10.483, 5.746], [5.759, 2.565, 7.535], [5.108, 6.888, 15.144], [3.95, 2.311, 22.319], [-0.05, 9.315, 20.731], [3.37, 2.837, 17.855], [3.326, 3.325, 12.557], [5.447, 9.421, 18.495], [6.616, 7.561, 21.216], [7.194, 9.253, 17.439], [3.952, 5.81, 22.318], [2.807, 0.562, 22.741], [9.19, 7.49, 18.819], [5.249, 7.56, 22.688], [7.828, 7.854, 15.08], [-0.048, 5.813, 20.73], [5.2, 9.314, 20.732], [5.554, 8.34, 13.152], [-0.003, 4.061, 22.685], [7.726, 2.311, 20.927], [7.728, 5.812, 20.925], [9.479, 9.045, 14.848], [6.451, 7.585, 19.112], [5.506, 0.169, 16.423], [5.986, 4.103, 19.14], [5.297, 5.976, 18.614], [6.632, 5.767, 17.168], [1.021, 0.592, 19.154], [8.056, 4.061, 22.738], [-0.251, 5.697, 18.53], [5.197, 2.312, 20.732], [2.808, 7.562, 22.74], [8.948, 2.314, 16.711], [1.242, 7.498, 18.968], [-0.053, 2.31, 20.728], [9.202, 2.31, 22.315], [2.806, 4.062, 22.743], [3.624, 9.755, 14.232], [5.248, 4.06, 22.688], [9.204, 9.31, 22.319], [6.529, 0.711, 19.037], [9.201, 5.81, 22.316], [-0.0, 0.562, 22.688], [7.85, 4.111, 16.736], [1.365, 4.062, 21.215], [2.478, 9.312, 20.928], [2.421, 0.947, 17.724], [5.2, 5.811, 20.731], [4.197, 7.923, 18.014], [9.039, 3.996, 18.662], [1.131, 3.972, 19.086], [8.058, 0.563, 22.743], [3.952, 9.312, 22.317], [6.615, 0.562, 21.217], [0.528, -0.042, 15.068], [-0.057, 9.208, 18.518], [7.93, 7.402, 17.176], [9.822, 8.497, 16.674], [2.475, 2.312, 20.93], [2.479, 5.81, 20.928], [5.203, 2.287, 18.626], [5.248, 0.563, 22.69], [1.364, 0.561, 21.213], [2.456, 7.277, 17.263], [1.249, 5.55, 17.088], [7.727, 9.312, 20.935], [1.367, 7.561, 21.214], [4.035, 0.453, 18.756], [8.058, 7.559, 22.742], [-0.001, 7.563, 22.687], [6.614, 4.061, 21.214], [9.18, 0.364, 18.273], [7.493, 0.724, 16.927], [10.069, 2.236, 18.581], [4.163, 8.074, 14.313], [7.756, 8.963, 8.934], [-0.316, 1.514, 15.552], [2.902, 0.853, 15.83], [2.563, 7.918, 15.356], [0.834, 2.127, 16.998], [5.076, 1.631, 13.864], [3.518, 5.511, 17.911], [6.46, 2.559, 17.098], [9.128, 5.743, 16.821], [6.299, 10.322, 12.07], [4.456, 0.581, 15.078], [8.538, 0.315, 15.218], [1.757, 9.442, 17.264], [6.492, 7.146, 14.076], [2.299, 4.252, 17.783], [-0.208, 2.598, 14.242], [2.128, 9.728, 15.344], [7.558, 4.026, 14.836]]}, "run_times": ["melt and quench of 2 cells with the learned potential PET-MAD, 64 runs (163 atoms): 3,071 to 5,896 s each on 4 vCPUs (AMD EPYC, Intel Xeon).", "r²SCAN relaxation, 128 runs (163 atoms): 116 to 960 s each on 16 vCPUs (AMD EPYC, Intel Xeon).", "HSE06 single point, 4 runs (163 atoms): 497 to 855 s each on 16 vCPUs (AMD EPYC, Intel Xeon)."]}